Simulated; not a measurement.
{"material": "amorphous B₃₂Ge₂₃Zr₂₃Si₂₂ oxide", "nominal_atomic_percent": {"B": 11.27, "Ge": 8.1, "O": 64.79, "Si": 7.75, "Zr": 8.1}, "how_its_cells_were_made": "The learned potential PET-MAD-S 1.6 cooled 6 melts of about 99 atoms (starting temperature 3400 to 4400 K) at 94 to 120 K/ps, with its pressure corrected to DFT's, to 45% of their starting temperature, and then to 300 K in a few ps. VASP, in r²SCAN+rVV10 without spin, then relaxed each glass's atoms and volume at 0 K. Springs kept the hot anions from pairing. So fast a quench leaves more disorder than a real glass has, and the composition may really crystallise or unmix.", "cell": "Number 3 of 6. One cell's values scatter about the glass's.", "atoms_in_the_cell": {"B": 12, "Ge": 8, "O": 64, "Si": 7, "Zr": 8}, "structure": {"method": "A learned potential's quench, last relaxed in r²SCAN+rVV10 by our DFT code.", "cubic_cell_side_angstrom": 11.231, "positions_angstrom": {"B": [[8.48, 5.11, 5.7], [2.58, 4.71, 0.82], [6.55, 3.56, 9.79], [8.91, 7.56, 5.7], [3.59, 11.03, 9.72], [4.52, 6.6, 3.61], [2.14, 2.98, 7.4], [3.64, 4.37, 4.23], [11.01, 0.38, 10.26], [2.32, 2.3, 1.76], [6.99, 9.62, 8.55], [9.85, 3.35, 4.69]], "Ge": [[4.75, 5.46, 10.62], [0.06, 3.11, 9.1], [9.57, 5.2, 1.8], [3.69, 8.47, 10.4], [5.15, 9.76, 6.36], [6.65, 6.17, 2.02], [5.0, 2.21, 3.01], [11.15, 6.89, 4.06]], "O": [[9.19, 5.46, 8.73], [2.34, 5.9, 1.4], [5.84, 4.69, 9.5], [10.3, 3.62, 1.95], [4.79, 9.01, 0.44], [0.61, 5.7, 5.12], [5.13, 0.51, 3.55], [9.29, 5.47, 0.11], [3.29, 4.53, 10.89], [7.32, 7.5, 1.18], [1.26, 1.47, 1.92], [2.07, 3.58, 1.41], [6.9, 9.15, 9.83], [3.58, 9.73, 9.19], [2.73, 9.96, 2.29], [9.78, 7.75, 4.64], [8.17, 6.41, 5.82], [0.32, 8.94, 1.68], [10.01, 3.09, 7.93], [9.13, 9.45, 0.33], [3.7, 8.91, 5.96], [8.77, 8.52, 6.61], [5.99, 9.14, 7.72], [5.43, 5.42, 1.0], [2.23, 11.15, 6.92], [1.5, 4.02, 6.8], [7.97, 5.11, 2.47], [1.6, 2.52, 8.58], [4.77, 3.61, 3.97], [11.19, 3.13, 4.81], [10.77, 6.31, 2.44], [3.23, 2.37, 6.87], [10.82, 10.68, 9.31], [0.12, 4.61, 9.97], [3.4, 0.02, 11.05], [8.02, 4.23, 6.65], [11.22, 11.18, 0.32], [6.26, 0.25, 0.52], [6.18, 2.71, 10.79], [10.71, 7.27, 10.04], [8.99, 2.33, 4.46], [4.34, 6.96, 9.82], [5.87, 6.36, 3.57], [10.89, 1.8, 10.28], [9.37, 4.64, 4.76], [2.11, 8.34, 11.17], [6.27, 9.72, 5.03], [10.18, 0.56, 2.91], [6.43, 2.43, 2.08], [7.79, 0.19, 3.71], [0.23, 9.09, 6.94], [3.95, 7.61, 2.94], [3.71, 5.72, 4.32], [8.48, 1.7, 0.64], [6.15, 9.78, 2.4], [1.29, 7.98, 3.93], [3.8, 0.83, 8.88], [3.61, 1.77, 1.98], [4.83, 0.27, 6.51], [9.69, 0.03, 5.6], [7.68, 3.26, 9.09], [2.43, 3.75, 4.36], [8.01, 10.45, 8.19], [1.09, 10.75, 4.43]], "Si": [[10.16, 5.77, 10.01], [6.4, 10.64, 3.73], [1.12, 4.19, 5.22], [9.21, 0.73, 4.25], [3.51, 0.8, 7.28], [6.86, 1.74, 0.65], [8.67, 4.05, 8.1]], "Zr": [[10.91, 9.04, 10.99], [7.15, 9.32, 0.49], [1.77, 9.54, 5.84], [4.38, 10.73, 1.46], [0.86, 10.71, 2.57], [9.75, 10.11, 7.23], [10.32, 1.83, 1.26], [2.21, 7.81, 2.0]]}}, "density": {"method": "The volume that VASP's r²SCAN+rVV10 gave after the learned potential's quench.", "known_error": "It was 4% from the measured density (root mean square) in 45 oxide glasses and dense films.", "g_per_cm3": 3.12}, "thermal_conductivity": {"method": "Calculated by the harmonic theory of Allen and Feldman, in r²SCAN+rVV10 without spin, by our plane-wave PAW DFT code. That relaxed the cell's atoms again at its volume, to 0.003 eV/Å, and found its force constants by perturbation theory, at 500 eV and Γ. They were interpolated to 4×4×4 wavevectors, with the long-ranged forces of the Born charges. A mode's diffusivity sums its couplings to the others by the heat flux, and we gave that sum's delta function a Gaussian's standard deviation of 1.4 meV, which is four spacings of the lower half of the modes. The modes have Bose–Einstein statistics, and the structure is frozen at every temperature. Anharmonicity, the long free paths of sound waves, any electrons' heat and a film's interfaces are left out.", "known_error": "It usually reads low, and it failed its check on films. For about 55 bulk oxide glasses at room temperature, it gave a median 0.8 of the measured value, and 0.65 to 1.1 for eight in ten. About a quarter of those were measured as diffusivities, which we multiplied by our own heat capacities. For 19 oxide and nitride films the median was 0.8 too, but that range was 0.5 to 1.6, and it predicted the changes between one laboratory's films no better than assuming none. In–Zn and In–Ga–Zn oxides read 0.45 to 0.75, and no oxide of Hf or Zr could be checked. Other temperatures are nearly unchecked, and the cold values can be much lower still, as Si₃N₄'s was at 100 K.", "at_300_k_w_per_m_k": 0.56, "along_x_y_and_z_at_300_k_w_per_m_k": [0.576, 0.61, 0.496], "by_temperature_w_per_m_k": {"100 K": 0.336, "150 K": 0.428, "200 K": 0.488, "250 K": 0.529, "300 K": 0.56, "400 K": 0.604, "500 K": 0.633, "600 K": 0.653}}, "dielectric_response": {"method": "Perturbation theory in r²SCAN+rVV10 by our DFT code, on a shifted 2×2×2 mesh, with the ions' part from the harmonic modes at Γ. One soft mode can dominate that part in a cell.", "known_error": "These weren't themselves checked against measurements. In 356 oxide cells both constants were a median 2% above those of a method in VASP, whose static constant erred by about 25% against measured oxides. That one was 1.6 to 1.8 times too high for five of nine films with much La or Zr, and only 0.4 to 0.6 of the four highest measured constants, those of Nb₂O₅, SrTa₂O₆, LaLuO₃ and a bismuth borate.", "electronic_dielectric_constant": 2.7, "static_dielectric_constant": 6.99, "mean_born_charges_e": {"B": 2.35, "Ge": 3.29, "O": -1.8, "Si": 3.39, "Zr": 4.6}}, "run_times": ["r²SCAN+rVV10 relaxation, perturbation theory with a field and Allen–Feldman sums in our DFT code (99 atoms): 510 s on 16 vCPUs (AMD EPYC)."]}